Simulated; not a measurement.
{"formula": "Ba3LaLuS6", "space_group": "R-3c", "property": "spin–orbit splittings at the band edges", "method": {"name": "r²SCAN with spin–orbit coupling", "program": "dft", "known_error": "In our tests on 11 semiconductors with no atom heavier than tellurium, r²SCAN's split-off energies were typically 5% under the measured ones (in Carrier and Wei, arXiv:cond-mat/0403409), while its gaps are usually too narrow, and its spin splittings have had only one test against measurement (Sakano et al., arXiv:1205.3005)."}, "notes": ["The bands, and so the gap, were made self-consistent with spin–orbit coupling, with no atom moved.", "The crystal has an inversion, which with time reversal keeps every level twofold, so no band's spins are split.", "Coordinates of k are in the reciprocal axes of the conventional cell.", "The remaining notes are on the crystal's structure and ground state.", "The gap in r²SCAN+rVV10 is typically 20 to 30% too narrow, by our tests."], "structure": {"cell": {"a": 12.167, "c": 14.348}, "sites": [["Ba", "18e", 0.3753, 0, 0.25], ["La", "6a", 0, 0, 0.25], ["Lu", "6b", 0, 0, 0], ["S", "36f", 0.0243, 0.185, 0.3874]], "relaxed_in": "r²SCAN+rVV10", "starting_structure": "a guess, made by putting other elements into another crystal's structure, and relaxing or resizing it with learned potentials"}, "values": {"r²SCAN_gap_without_the_coupling_eV": 2.61, "r²SCAN_gap_with_the_coupling_eV": 2.55, "valence_top_at": "Γ", "conduction_bottom_at": "near k = (0.33, 0.33, 0)", "valence_split_off_energy_eV": 0.13, "valence_spin_splitting_meV": 0, "valence_spin_splitting_coefficient_α_eV_Å": 0, "conduction_spin_splitting_meV": 0, "conduction_spin_splitting_coefficient_α_eV_Å": 0}, "ground_state": {"method": "r²SCAN+rVV10", "program": "dft", "energy_above_hull_meV_per_atom": 0, "magnetic_order": "none"}, "notes_on_the_results": {"notes": ["Without the coupling, the valence edge at Γ has three levels within 20 meV. With it, the second pair of levels there lies 22 meV lower than the first, and the third 143 meV lower. That fits one threefold level which the crystal field has split, with a split-off energy of 131 meV, though the levels' orbitals weren't examined.", "Without the coupling, the conduction edge isn't a threefold level that lies clear of the other bands, so it gets no split-off energy."]}, "run_times": {"this_property": ["r²SCAN single point, 2 runs (22 atoms): 9 s (3×3×3 k-mesh) and 17 s (80 k-points) on 4 vCPUs (AMD EPYC).", "r²SCAN single point with band energies, 2 runs (22 atoms, 3×3×3 k-mesh): 12 s (bands at 15 k-points) and 17 s (bands at 27 k-points) on 16 vCPUs (Intel Xeon).", "r²SCAN+SOC single point with band energies (22 atoms, 3×3×3 k-mesh, with a search for the band edges over many further k-points): 40 s on 16 vCPUs (Intel Xeon).", "Together these used 20 vCPU-minutes."]}}